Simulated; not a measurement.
{"formula": "LiTlCeBr6", "space_group": "P-31c", "property": "Bader charges", "method": {"name": "r²SCAN+rVV10, with Bader's analysis of the density", "program": "our DFT code", "known_error": "In our tests on over 100 crystals, our DFT code's and VASP's mean charges of an element differed by 0.01 e in the median, and by about 0.3 e at most, in perchlorates, where our DFT code's match a calculation with all the electrons."}, "notes": ["A Bader charge is not an oxidation state: in a salt it's usually smaller, and in an alloy it also counts how the atoms share the space.", "Our own script averages the atoms' charges, and gives any maximum of the density on a bond between two like atoms of a non-metal or metalloid to those atoms.", "The values leave out spin–orbit coupling.", "The remaining notes are on the crystal's structure and ground state.", "r²SCAN leaves the 4f electron of trivalent Ce at the Fermi level, which can make an insulator a metal. A partly filled 4f shell has several states in r²SCAN, and a calculation can end in one that is up to 0.1 eV per atom above the lowest.", "Without spin–orbit coupling, the gap in r²SCAN+rVV10 of a halide of Tl or Pb is typically about 10% too narrow."], "caution": "The crystal's structure or ground state is in some doubt; see the notes after the results.", "values": {"mean_charges_e": {"Li": 0.91, "Tl": 0.73, "Ce": 2.05, "Br": -0.62}, "mean_basin_volumes_Å3": {"Li": 3.9, "Tl": 31.8, "Ce": 18.9, "Br": 40.5}}, "structure": {"cell": {"a": 7.121, "c": 13.787}, "sites": [["Li", "2c", "1/3", "2/3", 0.25], ["Tl", "2b", 0, 0, 0], ["Ce", "2d", "2/3", "1/3", 0.25], ["Br", "12i", 0.0056, 0.3734, 0.134]], "relaxed_in": "r²SCAN+rVV10", "starting_structure": "a calculated one from the Alexandria database"}, "ground_state": {"method": "r²SCAN+rVV10", "program": "our DFT code", "energy_above_hull_meV_per_atom": 34, "magnetic_order": "none"}, "notes_on_the_results": {"notes": ["The remaining notes are on the crystal's structure and ground state.", "Its Ce comes out tetravalent, with no moment, which is doubtful in a compound without N, O, F or Cl: in our tests Ce was trivalent in all 30 such compounds that had a gap and a measured structure, though most of their formulas ask for that. So the real crystal, if it exists, may have moments on Ce, and then a narrower gap or none, whatever the method's usual error."]}, "run_times": {"this_property": ["Our DFT code, r²SCAN+rVV10 single point with Bader charges (18 atoms, 75 k-points): 28 s on 16 vCPUs (Intel Xeon)."]}}